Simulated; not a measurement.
{"formula": "Mg4IrPdSi2", "space_group": "P-6m2", "property": "relaxed structure and formation energy", "method": {"name": "r²SCAN", "program": "dft", "known_error": "On alloys and other crystals with few anions or none in our tests, it missed measured formation enthalpies by 0.05 eV per atom and volumes by 1.5% on average."}, "notes": ["A learned potential took the relaxation's first steps, and DFT finished it. No distortion of lower symmetry was looked for, except any that an order of spins or orbitals brings, so the crystal may be unstable against one.", "The values with spin–orbit coupling rest on a further run, with no atom moved. All the others leave it out.", "The hull is built from a list of measured and predicted phases of these elements, in the same method. Most of those were relaxed by a learned potential and then loosely by DFT, which in a few left the potential's cell as it was.", "In our tests the cohesive energies of 22 transition metals missed by 0.4 eV per atom on average, and a compound carries its elements' errors in proportion.", "The states at the Fermi level are averaged over about 0.1 eV.", "A label such as Mg1 counts that element's sites, in the structure's order.", "Our list of phases has no other structure of this formula, so none was compared."], "values": {"formation_energy_eV_per_atom": -0.556, "energy_above_hull_meV_per_atom": 5, "cohesive_energy_eV_per_atom": 3.98, "band_gap_eV": 0.0, "states_at_fermi_level_per_eV_per_atom": 0.16, "unenhanced_sommerfeld_coefficient_mJ_per_K2_per_mol_of_atoms": 0.39, "density_g_per_cm3": 5.58, "volume_Å3_per_atom": 16.82, "magnetic_order": "none", "formation_energy_with_spin_orbit_eV_per_atom": -0.551, "band_gap_with_spin_orbit_eV": 0.0, "states_at_fermi_level_with_spin_orbit_per_eV_per_atom": 0.17, "dimensions_of_bonding": 3, "is_polar": false, "nearest_neighbours_Å": {"Ir–Si": 2.44, "Pd–Si": 2.44, "Mg–Mg": 2.8, "Mg–Pd": 2.84}, "neighbours": {"Mg1": "3 Pd at 2.84 Å, 3 Si at 2.84 Å, 4 Mg (3 at 2.86 and 1 at 2.90 Å) and 1 Ir at 2.89 Å", "Mg2": "4 Mg (1 at 2.80 and 3 at 2.86 Å), 3 Ir at 2.81 Å, 3 Si at 2.81 Å and 1 Pd at 2.94 Å", "Ir": "3 Si at 2.44 Å and 8 Mg (6 at 2.81 and 2 at 2.89 Å)", "Pd": "3 Si at 2.44 Å and 8 Mg (6 at 2.84 and 2 at 2.94 Å)", "Si1": "3 Ir at 2.44 Å and 6 Mg at 2.81 Å", "Si2": "3 Pd at 2.44 Å and 6 Mg at 2.84 Å"}, "lowest_mixture_of_other_formulas": [{"formula": "Mg2IrSi", "space_group": "P6_3/mmc", "share_of_atoms": 0.5, "formation_energy_eV_per_atom": -0.642, "structure_is_from": "OQMD"}, {"formula": "Mg4Pd4Si3", "space_group": "C2/c", "share_of_atoms": 0.275, "formation_energy_eV_per_atom": -0.617, "structure_is_by_analogy": true}, {"formula": "Mg2Si", "space_group": "Fm-3m", "share_of_atoms": 0.15, "formation_energy_eV_per_atom": -0.204, "structure_is_from": "the Materials Project"}, {"formula": "Mg2Pd", "space_group": "Fd-3m", "share_of_atoms": 0.075, "formation_energy_eV_per_atom": -0.528, "structure_is_from": "the Materials Project"}], "energy_above_that_mixture_meV_per_atom": 5}, "structure": {"cell": {"a": 4.23, "c": 8.683}, "sites": [["Mg", "2g", 0, 0, 0.3328], ["Mg", "2h", "1/3", "2/3", 0.161], ["Ir", "1a", 0, 0, 0], ["Pd", "1d", "1/3", "2/3", 0.5], ["Si", "1e", "2/3", "1/3", 0], ["Si", "1f", "2/3", "1/3", 0.5]], "relaxed_in": "r²SCAN", "before_relaxation": {"source": "a calculated one from the Open Quantum Materials Database", "space_group": "P-6m2", "cell": {"a": 4.254, "c": 8.682}, "sites": [["Mg", "2g", 0, 0, 0.332], ["Mg", "2h", "1/3", "2/3", 0.1624], ["Ir", "1a", 0, 0, 0], ["Pd", "1d", "1/3", "2/3", 0.5], ["Si", "1e", "2/3", "1/3", 0], ["Si", "1f", "2/3", "1/3", 0.5]]}}, "notes_on_the_results": {"notes": ["The formation energy is relative to hcp Mg, fcc Ir, fcc Pd (ferromagnetic in r²SCAN, unlike the real metal; the moments lower it by about 10 meV per atom) and diamond Si.", "No moments survive from a start with parallel spins."]}, "run_times": {"relaxation_and_ground_state": ["The learned potential PET-MAD, first guess at the structure, which DFT may not use (8 atoms): 16 s on 4 vCPUs (AMD EPYC).", "r²SCAN single point, 4 runs (8 atoms): from 5 s (324 k-points, light settings) to 11 s (324 k-points, spin-polarised, light settings) on 4 vCPUs (AMD EPYC), summing to 33 s.", "r²SCAN relaxation (8 atoms, 405 k-points, 5 steps): 21 s on 4 vCPUs (AMD EPYC).", "r²SCAN relaxation (8 atoms, 864 k-points, 4 steps): 18 s on 16 vCPUs (Intel Xeon).", "r²SCAN single point with band energies (8 atoms, 405 k-points, bands at 158 k-points): 40 s on 4 vCPUs (Intel Xeon).", "r²SCAN single point with density of states (8 atoms, 196 k-points, 1,568-point k-mesh for the density of states): 10 s on 4 vCPUs (AMD EPYC).", "r²SCAN+SOC single point with density of states (8 atoms, 196 k-points, 1,568-point k-mesh for the density of states): 27 s on 16 vCPUs (AMD EPYC).", "Together these used 20 vCPU-minutes."]}}